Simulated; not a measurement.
{"formula": "LaZnSi", "space_group": "Pmmm", "property": "plasma frequency and Fermi velocity", "method": {"name": "r²SCAN", "program": "The DFT code and BoltzTraP2 26.3.1", "known_error": "In our tests on 28 metals, its plasma frequencies missed the measured ones by 13% in the median and were mostly too high, most of all in the magnets Fe and FeSn, at 1.7 and 2.6 times the measured."}, "notes": ["BoltzTraP2 interpolated the bands from 1694 irreducible k-points. The sums over the Fermi surface are at 300 K, without spin–orbit coupling. The plasma frequency is Drude's, unscreened. All electrons are taken to have one mean free path λ, which isn't calculated. Correlations that make electrons heavier are left out.", "These are the figures of the magnetic order that is given, and can change much with that order."], "caution": "The crystal's structure or ground state is in some doubt; see the notes after the results.", "structure": {"cell": {"a": 4.206, "b": 4.415, "c": 7.256}, "sites": [["La", "1a", 0, 0, 0], ["La", "1d", 0.5, 0, 0.5], ["Zn", "2r", 0, 0.5, 0.3301], ["Si", "2t", 0.5, 0.5, 0.164]], "relaxed_in": "r²SCAN", "starting_structure": "a calculated one from the Alexandria database"}, "values": {"plasma_frequency_eV": 3.12, "rms_fermi_velocity_1e5_m_per_s": 3.82, "resistivity_times_mean_free_path_1e-16_ohm_m2": 20.7, "lowest_plasma_frequency_eV": 2.85, "highest_plasma_frequency_eV": 3.31, "resistivity_times_mean_free_path_along_best_axis_1e-16_ohm_m2": 18.8, "resistivity_times_mean_free_path_along_worst_axis_1e-16_ohm_m2": 22.7, "spin_polarisation_of_current_percent": 11}, "ground_state": {"method": "r²SCAN", "program": "dft", "energy_above_hull_meV_per_atom": 22, "magnetic_order": "ferromagnetic", "kind_of_order_is_decided_in_this_method": false}, "notes_on_the_results": {"notes": ["The plasma frequency is 3.31 eV along a, 3.19 along c and 2.85 along b, with a root mean square of 3.12.", "The resistivity times λ is 18.8 × 10⁻¹⁶ Ω m² along a, 21.0 along c and 22.7 along b, with a harmonic mean of 20.7.", "The mean plasma frequency is 2.33 eV for the majority spin and 2.08 eV for the minority spin, which add in squares. In these sums the two spins have 0.32 and 0.26 states per eV and atom, with root-mean-square velocities of 3.84 and 3.81 × 10⁵ m/s. With one relaxation time, the current's spin polarisation is 11%, in favour of the majority spin.", "The remaining notes are on the crystal's structure and ground state.", "The crystal lies 22 meV per atom above another structure of this formula, one built by analogy with a form of LaZnSn, in space group P6_3/mmc.", "DFT often gives a metal weak moments that the real one lacks, so this one's may not be real."]}, "run_times": {"this_property": ["r²SCAN single point with band energies, 7 runs (6 atoms, 640 k-points, spin-polarised): from 26 s (bands at 320 k-points) to 54 s (bands at 1,694 k-points) on 16 vCPUs (Intel Xeon), summing to 4.2 min.", "BoltzTraP2, band interpolation and Boltzmann transport, 4 runs (6 atoms, 6 bands): from 2 s (108 irreducible k-points) to 21 s (1,694 irreducible k-points) on 4 vCPUs (AMD EPYC), summing to 28 s.", "Together these used 70 vCPU-minutes."]}}